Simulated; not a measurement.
{"formula": "C10H20Cl3NbO2", "space_group": "P-1", "property": "spin–orbit splittings at the band edges", "method": {"name": "r²SCAN with spin–orbit coupling", "program": "dft", "known_error": "In our tests on 11 semiconductors with no atom heavier than tellurium, r²SCAN's split-off energies were typically 5% under the measured ones (in Carrier and Wei, arXiv:cond-mat/0403409), while its gaps are usually too narrow, and its spin splittings have had only one test against measurement (Sakano et al., arXiv:1205.3005)."}, "notes": ["The bands, and so the gap, were made self-consistent with spin–orbit coupling, with no atom moved.", "The crystal has an inversion, which with time reversal keeps every level twofold, so no band's spins are split.", "Coordinates of k are in the reciprocal axes of the conventional cell.", "The remaining notes are on the crystal's structure and ground state.", "In a crystal of molecules, the gap in r²SCAN+rVV10 was typically 35 to 45% narrower than by G₀W₀ in our tests."], "structure": {"cell": {"a": 6.917, "b": 7.214, "c": 15.047, "alpha": 80.56, "beta": 76.85, "gamma": 72.51}, "sites": [["Nb", "2i", 0.0037, 0.231, 0.2161], ["H", "2i", 0.0062, 0.5737, 0.5771], ["H", "2i", 0.0572, 0.0388, 0.9285], ["H", "2i", 0.0894, 0.7505, 0.3419], ["H", "2i", 0.1716, 0.1174, 0.5174], ["H", "2i", 0.1484, 0.3782, 0.9367], ["H", "2i", 0.2328, 0.4249, 0.3539], ["H", "2i", 0.1828, 0.8121, 0.4871], ["H", "2i", 0.2519, 0.0536, 0.6565], ["H", "2i", 0.2602, 0.3224, 0.5201], ["H", "2i", 0.2782, 0.2163, 0.7283], ["H", "2i", 0.3058, 0.0723, 0.8788], ["H", "2i", 0.3059, 0.4374, 0.9998], ["H", "2i", 0.3291, 0.7589, 0.9833], ["H", "2i", 0.3301, 0.7586, 0.281], ["H", "2i", 0.4107, 0.138, 0.4498], ["H", "2i", 0.3561, 0.6007, 0.4401], ["H", "2i", 0.4007, 0.3994, 0.8807], ["H", "2i", 0.4518, 0.9739, 0.7218], ["H", "2i", 0.4549, 0.7185, 0.8677], ["H", "2i", 0.428, 0.8195, 0.4238], ["C", "2i", 0.112, 0.2069, 0.3353], ["C", "2i", 0.1449, 0.3285, 0.397], ["C", "2i", 0.1346, 0.0305, 0.3148], ["C", "2i", 0.2031, 0.9814, 0.883], ["C", "2i", 0.2527, 0.2199, 0.4758], ["C", "2i", 0.2129, 0.8182, 0.3394], ["C", "2i", 0.2644, 0.4541, 0.9327], ["C", "2i", 0.2941, 0.0643, 0.7203], ["C", "2i", 0.306, 0.7729, 0.9127], ["C", "2i", 0.2992, 0.7593, 0.4278], ["O", "2i", 0.1531, -0.0082, 0.7936], ["O", "2i", 0.1714, 0.6578, 0.9082], ["Cl", "2i", 0.1319, 0.5146, 0.1745], ["Cl", "2i", 0.2753, 0.0518, 0.1034], ["Cl", "2i", 0.3325, 0.6057, 0.7029]], "relaxed_in": "r²SCAN+rVV10", "starting_structure": "a measured one from the Crystallography Open Database"}, "values": {"r²SCAN_gap_without_the_coupling_eV": 2.38, "r²SCAN_gap_with_the_coupling_eV": 2.38, "valence_top_at": "zone-boundary point k = (0, 0, 0.5)", "conduction_bottom_at": "zone-boundary point k = (0, 0, 0.5)", "valence_spin_splitting_meV": 0, "valence_spin_splitting_coefficient_α_eV_Å": 0, "conduction_spin_splitting_meV": 0, "conduction_spin_splitting_coefficient_α_eV_Å": 0}, "ground_state": {"method": "r²SCAN+rVV10", "program": "dft", "energy_above_hull_meV_per_atom": 153, "magnetic_order": "none"}, "notes_on_the_results": {"notes": ["Without the coupling, neither edge is a threefold level that lies clear of the other bands, so no split-off energy is given."]}, "run_times": {"this_property": ["r²SCAN single point, 2 runs (72 atoms): 10 s (18 k-points) and 31 s (60 k-points) on 16 vCPUs (Intel Xeon).", "r²SCAN single point with band energies, 2 runs (72 atoms, 18 k-points): 17 s (bands at 15 k-points) and 36 s (bands at 70 k-points) on 16 vCPUs (Intel Xeon).", "r²SCAN+SOC single point with band energies (72 atoms, 18 k-points, with a search for the band edges over many further k-points): 74 s on 16 vCPUs (Intel Xeon).", "Together these used 45 vCPU-minutes."]}}